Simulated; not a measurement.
{"formula": "CsAc(SeO4)2", "space_group": "P-3", "property": "relaxed structure and formation energy", "method": {"name": "r²SCAN", "program": "dft", "known_error": "On oxides and halides in our tests, it missed measured formation enthalpies by 0.07 eV per atom and volumes by 1% on average."}, "notes": ["The values with spin–orbit coupling rest on a further run, with no atom moved. All the others leave it out.", "The hull is built from a list of measured and predicted phases of these elements, in the same method. Most of those were relaxed by a learned potential and then loosely by DFT, which in a few left the potential's cell as it was.", "A label such as O1 counts that element's sites, in the structure's order.", "The formation energy is relative to bcc Cs, fcc Ac, trigonal Se and O₂ molecules.", "Actinium has no stable isotope, so this crystal is radioactive.", "The gap in r²SCAN is typically 20 to 30% too narrow, by our tests."], "values": {"formation_energy_eV_per_atom": -1.692, "energy_above_hull_meV_per_atom": 33, "cohesive_energy_eV_per_atom": 4.36, "band_gap_eV": 4.78, "gap_is_direct": true, "least_direct_gap_eV": 4.78, "density_g_per_cm3": 4.22, "volume_Å3_per_atom": 21.17, "magnetic_order": "none", "formation_energy_with_spin_orbit_eV_per_atom": -1.689, "band_gap_with_spin_orbit_eV": 4.74, "least_direct_gap_with_spin_orbit_eV": 4.74, "dimensions_of_bonding": 3, "is_polar": false, "nearest_neighbours_Å": {"Se–O": 1.62, "Ac–O": 2.49, "Cs–O": 3.36}, "neighbours": {"Cs": "12 O (6 at 3.36 and 6 at 3.56 Å)", "Ac": "6 O at 2.49 Å [AcO₆ octahedron, angles 84 to 96°]", "Se": "4 O (1 at 1.62 and 3 at 1.65 Å) [SeO₄ tetrahedron]", "O1": "1 Se at 1.62 Å and 3 Cs at 3.36 Å", "O2": "1 Se at 1.65 Å, 1 Ac at 2.49 Å and 1 Cs at 3.56 Å"}, "lowest_mixture_of_other_formulas": [{"formula": "Ac2(SeO4)3", "space_group": "C2/c", "share_of_atoms": 0.708, "formation_energy_eV_per_atom": -1.775, "structure_is_by_analogy": true}, {"formula": "Cs2SeO4", "space_group": "Pnma", "share_of_atoms": 0.292, "formation_energy_eV_per_atom": -1.561, "structure_is_from": "the Materials Project"}], "energy_above_that_mixture_meV_per_atom": 21}, "structure": {"cell": {"a": 5.655, "c": 9.174}, "sites": [["Cs", "1a", 0, 0, 0], ["Ac", "1b", 0, 0, 0.5], ["Se", "2d", "1/3", "2/3", 0.2618], ["O", "2d", "1/3", "2/3", 0.0857], ["O", "6g", 0.0869, 0.3738, 0.3273]], "relaxed_in": "r²SCAN", "before_relaxation": {"source": "a calculated one from the Alexandria database", "space_group": "P-3", "cell": {"a": 5.824, "c": 9.313}, "sites": [["Cs", "1a", 0, 0, 0], ["Ac", "1b", 0, 0, 0.5], ["Se", "2d", "1/3", "2/3", 0.2658], ["O", "2d", "1/3", "2/3", 0.0893], ["O", "6g", 0.1061, 0.3687, 0.3308]]}}, "notes_on_the_results": {"notes": ["DFT reaches this structure both by itself and after a learned potential has taken the relaxation's first steps. No distortion of lower symmetry was looked for, except any that an order of spins or orbitals brings, so the crystal may be unstable against one.", "Through its 6 O, Ac shares corners with 6 Se. Through its 4 O, Se shares corners with 3 Ac. That count leaves out Cs.", "The crystal lies 33 meV per atom above another structure of this formula, one built by analogy with a form of NaPrSe₂O₈, in space group C2/m. That structure has a formation energy of −1.725 eV per atom and 17.5 Å³ per atom, and is listed with 24 atoms in its primitive cell. On its own mesh of k-points, that structure's gap is 4.5 eV in r²SCAN.", "No moments survive from a start with parallel spins.", "The band gap is direct, at Γ."]}, "run_times": {"relaxation_and_ground_state": ["The learned potential PET-MAD, first guess at the structure, which DFT may not use (12 atoms): 11 s on 4 vCPUs (Intel Xeon).", "r²SCAN single point, 4 runs (12 atoms): from 7 s (24 k-points) to 23 s (36 k-points, spin-polarised) on 4 vCPUs (AMD EPYC), summing to 70 s.", "r²SCAN relaxation, 2 runs (12 atoms): 47 s (24 k-points, 6 steps) and 64 s (48 k-points, 11 steps) on 4 vCPUs.", "r²SCAN single point with band energies, 2 runs (12 atoms, 48 k-points): 10 s (bands at 3 k-points) and 19 s (bands at 64 k-points) on 4 vCPUs (AMD EPYC).", "r²SCAN+SOC single point with band energies (12 atoms, 24 k-points, bands at 7 k-points): 17 s on 16 vCPUs (AMD EPYC).", "Together these used 19 vCPU-minutes."]}}